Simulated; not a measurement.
{"formula": "NiRh3B3", "space_group": "R-3", "property": "optical response and colour of a metal", "method": {"name": "r²SCAN", "program": "dft", "known_error": "In our tests on 21 metals, its reflectance near 633 nm missed the measured one by 4 percentage points in the median, but by 19 to 28 in copper, TiN and AuAl₂, and in an earlier test by 38 in VN."}, "notes": ["The spectrum is that of independent particles, without local fields or spin–orbit coupling. The free electrons' damping isn't calculated, but taken as 0.1 eV. The transitions between bands are smeared by 0.1 eV, and their lifetimes, which would smooth peaks and dips, are left out.", "A reflectance is a flat surface's at normal incidence, and the colour is that of its mirror reflection in daylight. They and ε are means over polarisations. The film is free-standing and has that mean ε, and the sunlight is AM1.5G. The sphere is far smaller than the wavelength, and a value for a range is a mean over photon energy.", "The lowest plasmon is taken as the first energy at which ε₁ rises through zero with an ε₂ under 2, or under 5 if that zero is sharp. The strongest peak of energy loss can lie far higher. Over 8 eV ε₁ often grazes zero, so the plasmon can be many eV wide, and another zero could have counted. Its energy hasn't been tested against measurement."], "structure": {"cell": {"a": 6.433, "c": 12.094}, "sites": [["Ni", "6c", 0, 0, 0.1944], ["Rh", "18f", 0.0371, 0.2807, 0.5952], ["B", "18f", 0.0157, 0.5957, 0.5653]], "relaxed_in": "r²SCAN", "starting_structure": "a calculated one from the Alexandria database"}, "values": {"unscreened_plasma_energy_of_free_electrons_eV": 3.26, "least_unscreened_plasma_energy_over_polarisations_eV": 3.19, "polarisation_of_plasmon_and_onset": "none, as they are those of the mean ε", "lowest_plasmon_eV": 22.7, "interband_onset_eV": null, "reflectance_percent": {"450 nm": 45, "550 nm": 48, "633 nm": 48, "650 nm": 49}, "permittivity_at_633_nm": {"ε1": 1.8, "ε2": 16}, "interband_ε2": {"0.5 eV": 97, "0.75 eV": 61, "1 eV": 34, "1.25 eV": 26, "1.5 eV": 20, "2 eV": 16, "3 eV": 13, "5 eV": 8.9}, "colour_CIELAB": {"L*": 75, "a*": 0, "b*": 3, "C*": 3}, "sunlight_absorbed_by_an_opaque_piece_percent": 44, "daylight_through_a_10_nm_film_percent": 28, "width_of_hyperbolic_range_eV": 0.0, "absorption_of_a_small_sphere_in_water_um2_per_um3": {"400 to 700 nm": 16, "700 to 1350 nm": 6.1}, "mean_interband_ε2_from_800_to_2500_nm": 43}, "ground_state": {"method": "r²SCAN", "program": "dft", "energy_above_hull_meV_per_atom": 45, "magnetic_order": "none"}, "notes_on_the_results": {"notes": ["The free electrons' plasma energy is 3.26 eV (3.2 across c and 3.4 along c). The mean ε₁ first rises through zero at 1.82 eV, but with an ε₂ of 17 that is too damped to count as a plasmon. The lowest zero that is sharp, or has little loss, is the plasmon at 22.70 eV.", "The mean ε₂ of the transitions between bands is already over 1 at 0.3 eV, the lowest energy that is looked at, so no onset is given. A clear window, in which it stays under 1 just above the plasmon, is looked for only where the plasmon lies under 5 eV.", "At 633 nm, depending on the polarisation, it reflects 49% across c and 47% along c, a contrast of 3 points by the unrounded values.", "The absorption of a small sphere of it in water has no strong, clear peak between 0.5 and 5 eV, but rises to 48 μm² per μm³ by 5 eV. The sphere's plasmon needs ε₁ near −3.5 and a small ε₂.", "From 5.48 eV to 6.85 eV, ε₁ is negative for one polarisation and positive for another, and that is the widest of several such stretches. But to count as hyperbolic it has to be larger in size than ε₂ in both, and no such range is 0.05 eV wide. Within that stretch it comes nearest at 6.05 eV, where ε is 0.87 + 7.5i across c and −0.81 + 7.2i along c."]}, "run_times": {"this_property": ["r²SCAN single point with independent-particle optics (14 atoms, 500 k-points, 169 bands, k·p interpolation between the k-points): 40 s on 16 vCPUs (AMD EPYC)."]}}